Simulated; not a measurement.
{"formula": "Cs3Ca2MgCl9", "space_group": "P-3m1", "property": "spin–orbit splittings at the band edges", "method": {"name": "r²SCAN with spin–orbit coupling", "program": "dft", "known_error": "In our tests on 11 semiconductors with no atom heavier than tellurium, r²SCAN's split-off energies were typically 5% under the measured ones (in Carrier and Wei, arXiv:cond-mat/0403409), while its gaps are usually too narrow, and its spin splittings have had only one test against measurement (Sakano et al., arXiv:1205.3005)."}, "notes": ["The bands, and so the gap, were made self-consistent with spin–orbit coupling, with no atom moved.", "The crystal has an inversion, which with time reversal keeps every level twofold, so no band's spins are split.", "The remaining notes are on the crystal's structure and ground state.", "The gap of a halide in r²SCAN+rVV10 is typically 25 to 35% too narrow, by our tests."], "structure": {"cell": {"a": 7.421, "c": 9.1}, "sites": [["Cs", "1a", 0, 0, 0], ["Cs", "2d", "1/3", "2/3", 0.3333], ["Ca", "2d", "1/3", "2/3", 0.8232], ["Mg", "1b", 0, 0, 0.5], ["Cl", "3e", 0.5, 0, 0], ["Cl", "6i", 0.1595, 0.8405, 0.658]], "relaxed_in": "r²SCAN+rVV10", "starting_structure": "a calculated one from the Alexandria database"}, "values": {"r²SCAN_gap_without_the_coupling_eV": 6.23, "r²SCAN_gap_with_the_coupling_eV": 6.21, "valence_top_at": "A", "conduction_bottom_at": "Γ", "valence_spin_splitting_meV": 0, "valence_spin_splitting_coefficient_α_eV_Å": 0, "conduction_spin_splitting_meV": 0, "conduction_spin_splitting_coefficient_α_eV_Å": 0}, "ground_state": {"method": "r²SCAN+rVV10", "program": "dft", "energy_above_hull_meV_per_atom": 1, "magnetic_order": "none"}, "notes_on_the_results": {"notes": ["Without the coupling, the valence edge at A has three levels within 1.0 meV. With it, the second pair of levels there lies under 1 meV lower than the first, and the third 64 meV lower. The closest fit to one threefold level has a split-off energy of 64 meV. That doesn't count as a value, since without the coupling another level lies only 290 meV beyond them, and may be among those pairs.", "Without the coupling, the conduction edge isn't a threefold level that lies clear of the other bands, so it gets no split-off energy."]}, "run_times": {"this_property": ["r²SCAN single point, 2 runs (15 atoms): 9 s (18 k-points) and 22 s (100 k-points) on 4 vCPUs (Intel Xeon).", "r²SCAN single point with band energies, 2 runs (15 atoms, 18 k-points): 20 s (bands at 6 k-points) and 24 s (bands at 24 k-points) on 4 vCPUs (Intel Xeon).", "r²SCAN+SOC single point with band energies (15 atoms, 18 k-points, with a search for the band edges over many further k-points): 14 s on 16 vCPUs (Intel Xeon).", "Together these used 8.7 vCPU-minutes."]}}